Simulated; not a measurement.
{"formula": "SrCdCoF6", "space_group": "P-31c", "property": "relaxed structure and formation energy", "method": {"name": "r²SCAN+U (U = 2.3 eV on Co)", "program": "dft", "known_error": "On oxides and halides with a U in our tests, it missed measured formation enthalpies by 0.03 eV per atom and volumes by 1% on average. Its competing phases and elements may have used any of our builds. Put on one zero, their energies agreed within 0.13 meV per atom in nine of ten, but about one magnetic run in fifty ended in another state."}, "notes": ["A learned potential took the relaxation's first steps, and DFT finished it. No distortion of lower symmetry was looked for, except any that an order of spins or orbitals brings, so the crystal may be unstable against one.", "The hull is built from a list of measured and predicted phases of these elements, in the same method. Most of those were relaxed by a learned potential and then loosely by DFT, which in a few left the potential's cell as it was.", "The energies of the metals with a U, and of O₂, F₂ and Cl₂, each have a shift that is fitted to measured formation enthalpies.", "In our tests on fluorides of Cr and Co, the method favoured the metal's higher valence by about 0.2 eV per metal atom, which bears on the energy above the hull.", "The formation energy is relative to fcc Sr (ferromagnetic in r²SCAN, unlike the real metal; the moments lower that metal by about 8 meV per Sr atom), hcp Cd, Co's fitted energy and F₂'s fitted energy.", "Our list of phases has no other structure of this formula, so none was compared.", "In our tests on five chlorides and bromides, the gap in r²SCAN with a U was up to 1.5 eV too narrow. We have tested no fluoride, whose gap may be several eV too narrow.", "r²SCAN+U can choose the wrong magnetic order, or give one to a crystal that really has none."], "caution": "Some of these results are doubtful; see the notes after them.", "values": {"formation_energy_eV_per_atom": -2.989, "energy_above_hull_meV_per_atom": 54, "band_gap_eV": 3.44, "gap_is_direct": false, "least_direct_gap_eV": 3.52, "density_g_per_cm3": 4.46, "volume_Å3_per_atom": 15.41, "magnetic_order": "ferromagnetic", "kind_of_order_is_decided_in_this_method": false, "net_moment_μB_per_formula_unit": 3.0, "dimensions_of_bonding": 3, "is_polar": false, "nearest_neighbours_Å": {"Co–F": 2.05, "Cd–F": 2.23, "Sr–F": 2.44}, "neighbours": {"Sr": "6 F at 2.44 Å [SrF₆ octahedron]", "Cd": "6 F at 2.23 Å [CdF₆ octahedron, angles 77 to 97°]", "Co": "6 F at 2.05 Å [CoF₆ octahedron, angles 86 to 93°]", "F": "1 Co at 2.05 Å, 1 Cd at 2.23 Å and 1 Sr at 2.44 Å"}, "shortest_distances_of_other_pairs_Å": {"Cd–Co": 3.24}, "lowest_mixture_of_other_formulas": [{"formula": "CdF2", "space_group": "Fm-3m", "share_of_atoms": 0.333, "formation_energy_eV_per_atom": -2.509, "structure_is_from": "the Materials Project"}, {"formula": "CoF2", "space_group": "P4_2/mnm", "share_of_atoms": 0.333, "formation_energy_eV_per_atom": -2.363, "structure_is_from": "the Materials Project"}, {"formula": "SrF2", "space_group": "Fm-3m", "share_of_atoms": 0.333, "formation_energy_eV_per_atom": -4.254, "structure_is_from": "the Materials Project"}], "energy_above_that_mixture_meV_per_atom": 54}, "structure": {"cell": {"a": 5.61, "c": 10.178}, "sites": [["Sr", "2b", 0, 0, 0], ["Cd", "2c", "1/3", "2/3", 0.25], ["Co", "2d", "2/3", "1/3", 0.25], ["F", "12i", 0.0243, 0.3645, 0.6398]], "relaxed_in": "r²SCAN+U (U = 2.3 eV on Co)", "before_relaxation": {"source": "a calculated one from the Alexandria database", "space_group": "P-31c", "cell": {"a": 5.681, "c": 10.296}, "sites": [["Sr", "2b", 0, 0, 0], ["Cd", "2c", "1/3", "2/3", 0.25], ["Co", "2d", "2/3", "1/3", 0.25], ["F", "12i", 0.0261, 0.3652, 0.6394]]}}, "notes_on_the_results": {"notes": ["The lowest orders that were compared lie within 1 meV per magnetic atom of each other, so in this method the crystal would order only below about 10 K, if at all, unless other pairs of spins couple more strongly.", "Through its 6 F, Sr shares corners with 6 Cd and 6 Co. Through its 6 F, Cd shares edges with 3 Co, and corners with 6 Sr. Through its 6 F, Co shares edges with 3 Cd, and corners with 6 Sr.", "The magnetic order is undecided, since the lowest states are too close to rank with confidence.", "Occupations of the d shells' natural orbitals, out of 1 for each spin, with U = 2.3 eV on Co: Co, majority 1.00 × 5 and minority 1.00 × 2, 0.09 × 2, 0.03.", "The electrons with a U may settle in several states, and this is the lowest that a search found in this cell.", "The band gap runs from the top of the valence bands at M in the minority spin to the bottom of the conduction bands at Γ in the other. The least direct gap within one spin lies at Γ."]}, "run_times": {"relaxation_and_ground_state": ["The learned potential PET-OMat, first guess at the structure, which DFT may not use (18 atoms): 11 s on 4 vCPUs (AMD EPYC).", "r²SCAN+U single point, 8 runs (18 atoms, spin-polarised): from 14 s (32 k-points, light settings) to 27 s (4×4×4 k-mesh, light settings) on 4 vCPUs (Intel Xeon), summing to 2.5 min.", "r²SCAN+U single point, 6 runs (spin-polarised): from 9 s (36 atoms, 24 k-points, light settings) to 25 s (18 atoms, 196 k-points) on 16 vCPUs, summing to 1.7 min.", "r²SCAN+U search for the lowest filling of the orbitals, 2 runs (18 atoms, 12 k-points, spin-polarised, light settings): 15 s to 2.3 min each on 4 vCPUs (Intel Xeon).", "r²SCAN+U relaxation (18 atoms, 48 k-points, spin-polarised, 5 steps): 14 s on 16 vCPUs (Intel Xeon).", "r²SCAN+U single point (18 atoms, 48 k-points, light settings): 15 s on 4 vCPUs (Intel Xeon).", "r²SCAN+U single point with band energies, 2 runs (18 atoms, 196 k-points, spin-polarised): 9 s (bands at 9 k-points) and 24 s (bands at 37 k-points) on 16 vCPUs.", "Together these used 62 vCPU-minutes."]}}